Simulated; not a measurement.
{"formula": "Ba6AuSn2", "space_group": "P2_1/c", "property": "Bader charges", "method": {"name": "r²SCAN, with Bader's analysis of the density", "program": "our DFT code", "known_error": "In our tests on over 100 crystals, our DFT code's and VASP's mean charges of an element differed by 0.01 e in the median, and by about 0.3 e at most, in perchlorates, where our DFT code's match a calculation with all the electrons."}, "notes": ["Sites are numbered by element in the order of the structure's list, and are given only where an element's atoms differ by 0.05 e or more.", "A Bader charge is not an oxidation state: in a salt it's usually smaller, and in an alloy it also counts how the atoms share the space.", "Our own script averages the atoms' charges, and gives any maximum of the density on a bond between two like atoms of a non-metal or metalloid to those atoms.", "The values leave out spin–orbit coupling.", "The remaining notes are on the crystal's structure and ground state.", "r²SCAN can give a metal moments that are too large, or that the real one lacks, and can choose the wrong order."], "caution": "Some of these results are doubtful; see the notes after them.", "values": {"mean_charges_e": null}, "structure": {"cell": {"a": 7.943, "b": 9.432, "c": 13.743, "beta": 123.96}, "sites": [["Ba", "4e", 0.0959, 0.1824, 0.4356], ["Ba", "4e", 0.2751, 0.6713, 0.4328], ["Ba", "4e", 0.3939, 0.0398, 0.2616], ["Au", "2a", 0, 0, 0], ["Sn", "4e", 0.1932, 0.1145, 0.7427]], "relaxed_in": "r²SCAN", "starting_structure": "a calculated one from the Alexandria database"}, "ground_state": {"method": "r²SCAN", "program": "our DFT code", "energy_above_hull_meV_per_atom": 93, "magnetic_order": "ferromagnetic", "kind_of_order_is_decided_in_this_method": false}, "notes_on_the_results": {"notes": ["A run for this analysis departs from the ground state's: a moment differs by 0.16 μB. So one of the two isn't converged, or they are in different states. For that reason its figures, which follow, don't count as the crystal's values.", "Bader charges, in e, as each element's mean: Ba +0.98, Au −1.47 and Sn −2.20.", "Where an element's atoms differ, their charges by site are: Ba1 +1.05, Ba2 +1.05 and Ba3 +0.84.", "The atoms' regions have mean volumes, in Å³, of: Ba 40.9, Au 45.5 and Sn 68.2."]}, "run_times": {"this_property": ["Our DFT code, r²SCAN single point with Bader charges (18 atoms, 120 k-points, spin-polarised): 5.5 min on 16 vCPUs (AMD EPYC)."]}}